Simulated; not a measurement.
{"formula": "Mg6NiSn", "space_group": "P4_2cm", "property": "Bader charges", "method": {"name": "r²SCAN, with Bader's analysis of the density", "program": "our DFT code", "known_error": "In our tests on over 100 crystals, our DFT code's and VASP's mean charges of an element differed by 0.01 e in the median, and by about 0.3 e at most, in perchlorates, where our DFT code's match a calculation with all the electrons."}, "notes": ["Sites are numbered by element in the order of the structure's list, and are given only where an element's atoms differ by 0.05 e or more.", "A Bader charge is not an oxidation state: in a salt it's usually smaller, and in an alloy it also counts how the atoms share the space.", "Our own script averages the atoms' charges, and gives any maximum of the density on a bond between two like atoms of a non-metal or metalloid to those atoms.", "Electrons between the atoms, as in an electride, count as an atom's unless the density has a maximum there.", "The values leave out spin–orbit coupling."], "structure": {"cell": {"a": 9.869, "c": 6.843}, "sites": [["Mg", "2a", 0, 0, 0], ["Mg", "2b", 0.5, 0.5, 0.0251], ["Mg", "4d", 0.2201, 0.2201, 0.1697], ["Mg", "8e", 0.0344, 0.3505, 0.4745], ["Mg", "8e", 0.2397, 0.4805, 0.7693], ["Ni", "4d", 0.3089, 0.3089, 0.4918], ["Sn", "4d", 0.172, 0.172, 0.7586]], "relaxed_in": "r²SCAN", "starting_structure": "a calculated one from the Materials Project"}, "values": {"mean_charges_e": {"Mg": 1.21, "Ni": -4.46, "Sn": -2.81}, "charges_of_unlike_sites_e": {"Mg1": 1.48, "Mg2": 1.3, "Mg3": 1.19, "Mg4": 0.98, "Mg5": 1.37}, "mean_basin_volumes_Å3": {"Mg": 10.6, "Ni": 52.0, "Sn": 51.0}}, "ground_state": {"method": "r²SCAN", "program": "our DFT code", "energy_above_hull_meV_per_atom": 23, "magnetic_order": "none"}, "run_times": {"this_property": ["Our DFT code, r²SCAN single point with Bader charges (32 atoms, 128 k-points): 3.1 min on 16 vCPUs (Intel Xeon)."]}}